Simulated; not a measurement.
{"formula": "Sr2MnSbO6", "space_group": "I4/m", "property": "band gap and magnetic moments under pressure", "method": {"name": "r²SCAN+U (U = 1.7 eV on Mn), from cells of slightly less and more volume with the shape and atoms relaxed, at 0 K", "program": "dft", "known_error": "In our tests of r²SCAN on nine mostly stiff crystals without moments, the gap's dE/d ln V was on average 1.0 eV from the measured one and its dE/dP 7 meV per GPa, though a soft crystal's error per GPa can be many times that, and those tests say nothing of a magnet's slopes."}, "notes": ["The slopes leave out spin–orbit coupling, which can change them.", "The remaining notes are on the crystal's structure and ground state.", "In our tests on oxides, the gap in r²SCAN with a U missed measured ones by 0.5 eV on average, and was about as often too wide as too narrow.", "r²SCAN+U can choose the wrong magnetic order, or give one to a crystal that really has none."], "values": {"gap_slope_with_pressure_meV_per_GPa": -25.1, "gap_slope_with_log_volume_eV": 3.72, "least_direct_gap_slope_with_log_volume_eV": 2.93, "log_moment_slope_with_log_volume": 0.18, "hydrostatic_bulk_modulus_GPa": 148}, "structure": {"cell": {"a": 5.459, "c": 8.385}, "sites": [["Sr", "4d", 0, 0.5, 0.25], ["Mn", "2a", 0, 0, 0], ["Sb", "2b", 0, 0, 0.5], ["O", "4e", 0, 0, 0.2665], ["O", "8h", 0.1999, 0.2915, 0]], "relaxed_in": "r²SCAN+U (U = 1.7 eV on Mn)", "starting_structure": "a calculated one from the Open Quantum Materials Database"}, "ground_state": {"method": "r²SCAN+U", "program": "dft", "energy_above_hull_meV_per_atom": 0, "band_gap_eV": 0.81, "band_gap_with_spin_orbit_eV": 0.81, "magnetic_order": "ferromagnetic"}, "notes_on_the_results": {"notes": ["With 2% less and more volume (steps of 0.02 in ln V), and the shape and atoms relaxed, in the same magnetic order, the pressure changes by +3.13 and −2.81 GPa, which is a bulk modulus of 148 GPa. Each 1% of volume changes a by 0.26% and c by 0.47%.", "The r²SCAN+U gap changes by −75 meV when squeezed and by +74 meV when stretched, so dE/d ln V is 3.72 eV and dE/dP is −25.1 meV per GPa.", "The least direct gap changes by −60 meV when squeezed and by +57 meV when stretched, so its dE/d ln V is 2.93 eV and its dE/dP is −19.8 meV per GPa.", "The integral of the spin density's size, which is 0.42 μB per atom, changes by −0.35% when squeezed and by +0.38% when stretched, so d ln m/d ln V is 0.18. The net moment doesn't change.", "The remaining notes are on the crystal's structure and ground state.", "The crystal's relaxation began in space group P-1 with 10 atoms in the primitive cell, and ended within 0.03 Å of the higher symmetry of space group I4/m.", "The gap depends on the magnetic order: on the k-points of the final runs in r²SCAN+U, an order with opposed spins at +8.2 meV per Mn has a gap about 0.6 eV wider than the given order's."]}, "run_times": {"this_property": ["r²SCAN+U relaxation in a fixed cell, 5 runs (10 atoms, 300 k-points, spin-polarised): from 9 s (1 step) to 18 s (5 steps) on 16 vCPUs, summing to 68 s.", "r²SCAN+U single point with band energies, 3 runs (10 atoms, 300 k-points, bands at 35 k-points, spin-polarised): 6 to 8 s each on 16 vCPUs (AMD EPYC), summing to 21 s.", "Together these used 24 vCPU-minutes."]}}